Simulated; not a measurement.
{"material": "amorphous Si₀.₉Y₀.₁O₁.₉₅ on monolayer WS₂", "family": "amorphous insulators on monolayer channels", "design": {"channel": "WS2", "host": "Si", "guest": "Y", "share": 0.1, "nitrogen": 0}, "what": "one periodic stack of amorphous Si₀.₉Y₀.₁O₁.₉₅ and monolayer WS₂, with two interfaces", "formula": "W12Y4H8O86S24Si38", "method": "A stack is periodic, with one perfect trigonal prismatic sheet of 12 formula units between the two faces of a film of the insulator. The film was melted and quenched alone by the learned potential PET-MAD, with every mass set to 25 u, and four hydrogens on each face, which extra anions balance (two H₂O in an oxide). Restraints kept it within 21 Å, the anions apart, and each hydrogen on an anion near its face. That potential, with D3's dispersion, laid the sheet on the film and set the stack's height. Then r²SCAN+rVV10 relaxed its atoms for up to about eight steps at Γ, and r²SCAN at one other k-point lined up the sheet and the film's middle by the potentials at their atoms. The insulator's edges are medians over 6 cells of the glass alone, which PET-MAD quenched and r²SCAN relaxed. They are from PBE0 with 1/ε∞ of exact exchange, in one snapshot of PET-MAD's zero-point and 300 K vibrations. The sheet is cut from the 2H crystal, as r²SCAN+rVV10 relaxes that. Its edges are the free sheet's in HSE06, each moved as spin–orbit coupling moves r²SCAN's. The code is our DFT code, but for the crystal, the spin–orbit shifts and the glass's ε∞, which are VASP's.", "check_against_measurements": {"summary": "This method failed its check, against 20 barriers for holes by photoemission on MoS₂ and WS₂ of one or more layers. A change of insulator was 1.31 eV off (root mean square), where 0.5 was allowed and predicting no change gives 1.28. The values were 1.0 eV off, and the worst, one each of TiO₂ and ZnO, 2.5 eV. Three changes of channel on silica were 0.95 eV off, against 0.57. Six conduction edges by internal photoemission were from 0.4 eV too low to 1.4 eV too high. These figures are from before hydrogen was tethered to the anions in the melt. The channel's gap, which the barrier for electrons subtracts, is unchecked, as are the density, the permittivity and the bonds.", "properties": {}}, "caveats": ["The barriers rest on the dipoles of the film's faces, which the potential and the assumed amount of hydrogen set, and the standard errors leave that out. The potential feels no long-range field, and nothing keeps a film unpolarised. So a stack's barriers are for the film's middle, between faces whose own can differ by 2 eV. An insulator that is grown on a sheet may meet it quite differently, and its screening of the sheet's gap isn't included.", "A stack has a gap if r²SCAN gives it over 0.3 eV at its one k-point. The others are averaged in, and the mean is unsound if they are the majority.", "By our own rule, a cell is partly crystallised if its cations' strongest Bragg peak is over half a perfect crystal's. Glassy ones have 0.15 to 0.4 of it, and some lie between.", "The hybrid's gaps of these glasses can miss those of real films by about 2 eV either way. Silica's is 9.9 eV against a measured 8.9 (Afanas'ev and Stesmans, 2000).", "The quick quench leaves defects in some films, such as molecules of water, or silicon with under four anions."], "against_photoemission": "This very pair wasn't compared. In the check's SiO₂ on monolayer WS₂, the barrier for holes is 0.97 eV above one group's measured value. In the check's SiO₂ on multilayer WS₂, the insulator's conduction edge over the channel's valence edge is 0.59 eV above one group's measured value, and the barrier for holes is 0.85 eV above one group's measured value. This design may miss by another amount.", "this_stack": {"electron_barrier_ev": 2.55, "hole_barrier_ev": 4.212, "r2scan_gap_at_one_k_point_ev": 2.382}, "mean_of_all_stacks": {"electron_barrier_ev": 2.53, "hole_barrier_ev": 4.235, "percent_with_a_gap": 100.0}, "partly_crystallised": false, "strongest_bragg_peak_of_the_cations": 0.199, "closest_pair_across_without_hydrogen": {"atoms": "S–O", "angstrom": 2.85}, "hydrogens_on_no_anion": 0, "oxygens_with_two_or_more_hydrogens": 1, "silicons_with_under_four_anions": 1, "quench_ps": 13.8, "structure_from_learned_potential": {"lattice_angstrom": [[10.97, 0.0, 0.0], [-5.485, 9.5, 0.0], [0.0, 0.0, 27.151]], "sites_fractional": [["W", 0.1645, 0.6804, 0.0503], ["S", 0.8318, 0.348, 0.9929], ["S", 0.8306, 0.3471, 0.1071], ["W", 0.3305, 0.0131, 0.0502], ["S", 0.9978, 0.6805, 0.9929], ["S", 0.9977, 0.6808, 0.1081], ["W", 0.1649, 0.1803, 0.0505], ["S", 0.8306, 0.8455, 0.9928], ["S", 0.8307, 0.8477, 0.1078], ["W", 0.3302, 0.5123, 0.0501], ["S", 0.9983, 0.1808, 0.9931], ["S", 0.9968, 0.1798, 0.1076], ["W", 0.4972, 0.8474, 0.05], ["S", 0.1641, 0.5135, 0.9925], ["S", 0.1653, 0.5141, 0.1077], ["W", 0.4974, 0.3468, 0.0501], ["S", 0.1633, 0.013, 0.993], ["S", 0.1643, 0.0137, 0.108], ["W", 0.6646, 0.6799, 0.0507], ["S", 0.3305, 0.346, 0.9924], ["S", 0.3316, 0.3473, 0.1077], ["W", 0.8305, 0.013, 0.0498], ["S", 0.4975, 0.6802, 0.9935], ["S", 0.4971, 0.6803, 0.1074], ["W", 0.6633, 0.1796, 0.0497], ["S", 0.3306, 0.8467, 0.9925], ["S", 0.3319, 0.8473, 0.1079], ["W", 0.8313, 0.5152, 0.0504], ["S", 0.4968, 0.1799, 0.9923], ["S", 0.4978, 0.18, 0.1075], ["W", 0.9975, 0.8466, 0.0505], ["S", 0.6647, 0.5138, 0.9929], ["S", 0.6641, 0.5137, 0.108], ["W", 0.9992, 0.3478, 0.0504], ["S", 0.6644, 0.0133, 0.992], ["S", 0.664, 0.0141, 0.1064], ["Si", 0.4123, 0.5994, 0.665], ["O", 0.4935, 0.6401, 0.429], ["O", 0.8653, 0.036, 0.2434], ["O", 0.1993, 0.9292, 0.4496], ["O", 0.7873, 0.0024, 0.7402], ["O", 0.2334, 0.0078, 0.358], ["O", 0.6931, 0.3842, 0.6865], ["Si", 0.4809, 0.3687, 0.3157], ["Si", 0.6322, 0.2192, 0.7017], ["O", 0.5046, 0.8153, 0.8665], ["Si", 0.141, 0.8768, 0.3949], ["Si", 0.6016, 0.2123, 0.8204], ["Si", 0.221, 0.1915, 0.2613], ["O", 0.595, 0.3177, 0.5224], ["O", 0.2516, 0.588, 0.3993], ["O", 0.8643, 0.2398, 0.786], ["O", 0.1618, 0.8849, 0.7067], ["O", 0.352, 0.3415, 0.279], ["O", 0.4715, 0.2179, 0.3251], ["Si", 0.9055, 0.4996, 0.4784], ["Si", 0.8641, 0.3135, 0.3432], ["O", 0.9992, 0.4382, 0.6113], ["O", 0.9007, 0.202, 0.3177], ["O", 0.7519, 0.2295, 0.5731], ["Si", 0.4787, 0.6609, 0.8516], ["O", 0.8352, 0.6288, 0.8906], ["O", 0.4526, 0.2002, 0.8371], ["O", 0.7489, 0.3485, 0.8403], ["Si", 0.6316, 0.1884, 0.5304], ["Y", 0.4121, 0.8221, 0.535], ["O", 0.7125, 0.1424, 0.2123], ["O", 0.5421, 0.6568, 0.7986], ["Si", 0.6542, 0.4831, 0.5048], ["O", 0.5592, 0.6096, 0.8891], ["O", 0.6031, 0.2159, 0.7611], ["O", 0.6015, 0.0739, 0.8409], ["O", 0.6283, 0.4735, 0.2898], ["O", 0.6299, 0.9559, 0.2877], ["O", 0.6197, 0.864, 0.1977], ["Si", 0.1076, 0.5916, 0.3963], ["Si", 0.0486, 0.7508, 0.6712], ["O", 0.0406, 0.4599, 0.8335], ["O", 0.7704, 0.2011, 0.6933], ["O", 0.8766, 0.682, 0.311], ["Si", 0.6736, 0.2346, 0.4296], ["O", 0.5991, 0.4828, 0.4498], ["O", 0.8892, 0.9435, 0.6596], ["Si", 0.569, 0.5617, 0.4053], ["Si", 0.4073, 0.7182, 0.4138], ["O", 0.2029, 0.1506, 0.7291], ["Si", 0.0804, 0.1342, 0.8628], ["O", 0.205, 0.1895, 0.5177], ["O", 0.4438, 0.5311, 0.7139], ["Y", 0.3507, 0.1165, 0.4811], ["O", 0.9777, 0.837, 0.392], ["Si", 0.3015, 0.0544, 0.8451], ["O", 0.0285, 0.8229, 0.6225], ["O", 0.0468, 0.6039, 0.4498], ["O", 0.9845, 0.9897, 0.5683], ["Y", 0.379, 0.8834, 0.7071], ["O", 0.8218, 0.3964, 0.3012], ["O", 0.5063, 0.5866, 0.6221], ["O", 0.0543, 0.1237, 0.8034], ["O", 0.8263, 0.5683, 0.509], ["O", 0.2005, 0.0937, 0.8767], ["O", 0.7082, 0.6805, 0.3781], ["O", 0.7337, 0.2101, 0.3785], ["O", 0.6712, 0.5313, 0.7574], ["O", 0.2705, 0.0745, 0.2632], ["O", 0.1428, 0.6766, 0.6631], ["O", 0.4741, 0.0547, 0.5377], ["Si", 0.6064, 0.6717, 0.5764], ["O", 0.8577, 0.9229, 0.3296], ["O", 0.3939, 0.9474, 0.304], ["O", 0.8955, 0.6504, 0.6942], ["O", 0.771, 0.741, 0.5928], ["O", 0.2162, 0.9834, 0.7941], ["O", 0.4026, 0.7214, 0.2725], ["O", 0.8875, 0.4852, 0.7614], ["O", 0.5829, 0.5476, 0.5388], ["O", 0.0207, 0.2306, 0.7167], ["Si", 0.7022, 0.0021, 0.2331], ["O", 0.3391, 0.9391, 0.8671], ["O", 0.7873, 0.4012, 0.4389], ["Si", 0.9125, 0.8702, 0.6116], ["Si", 0.1301, 0.2313, 0.7568], ["Si", 0.8552, 0.7823, 0.3511], ["O", 0.9393, 0.0238, 0.8916], ["Si", 0.9218, 0.331, 0.5665], ["Si", 0.0691, 0.1439, 0.5475], ["Si", 0.1334, 0.9852, 0.7458], ["O", 0.5115, 0.1886, 0.4286], ["O", 0.9629, 0.9017, 0.7464], ["Si", 0.7843, 0.5113, 0.7251], ["O", 0.4971, 0.0924, 0.6776], ["Si", 0.7941, 0.5314, 0.2818], ["O", 0.9997, 0.2352, 0.5604], ["Si", 0.1701, 0.4262, 0.8368], ["O", 0.5764, 0.7876, 0.5541], ["O", 0.234, 0.663, 0.5747], ["O", 0.3993, 0.8055, 0.459], ["O", 0.4467, 0.7579, 0.6731], ["O", 0.9495, 0.4131, 0.5155], ["Si", 0.8582, 0.1701, 0.733], ["Si", 0.4609, 0.9177, 0.8379], ["O", 0.4144, 0.8709, 0.7823], ["Si", 0.9241, 0.0718, 0.2998], ["Si", 0.1589, 0.5706, 0.6217], ["Si", 0.4734, 0.8582, 0.3091], ["Si", 0.8331, 0.8978, 0.7159], ["O", 0.6948, 0.7478, 0.716], ["Si", 0.8886, 0.3893, 0.8064], ["O", 0.0798, 0.4218, 0.2222], ["O", 0.8374, 0.5363, 0.226], ["Si", 0.3445, 0.0591, 0.3133], ["O", 0.2449, 0.5054, 0.6498], ["O", 0.6967, 0.162, 0.4798], ["O", 0.309, 0.5628, 0.8552], ["O", 0.0923, 0.1414, 0.2995], ["O", 0.1451, 0.7405, 0.3712], ["Si", 0.5835, 0.6127, 0.7476], ["Y", 0.8713, 0.3597, 0.2166], ["O", 0.4696, 0.4397, 0.3664], ["O", 0.1745, 0.2105, 0.2063], ["O", 0.4786, 0.8161, 0.3655], ["O", 0.997, 0.4441, 0.3701], ["O", 0.2099, 0.3839, 0.7832], ["O", 0.1298, 0.2977, 0.8756], ["H", 0.075, 0.153, 0.1996], ["H", 0.3042, 0.6522, 0.2737], ["H", 0.5422, 0.785, 0.2142], ["H", 0.1474, 0.3912, 0.2182], ["H", 0.8563, 0.0311, 0.8864], ["H", 0.753, 0.6388, 0.8867], ["H", 0.5399, 0.6131, 0.9237], ["H", 0.8014, 0.5321, 0.8816]]}, "structure_after_r2scan": {"lattice_angstrom": [[10.97, 0.0, 0.0], [-5.485, 9.5, 0.0], [0.0, 0.0, 27.151]], "sites_fractional": [["W", 0.1437, 0.6968, 0.0512], ["S", 0.8114, 0.3645, 0.9936], ["S", 0.8105, 0.3634, 0.1088], ["W", 0.3105, 0.0299, 0.0512], ["S", 0.9776, 0.6968, 0.9932], ["S", 0.9783, 0.698, 0.1093], ["W", 0.1443, 0.1967, 0.0516], ["S", 0.809, 0.8618, 0.9937], ["S", 0.8117, 0.8635, 0.1091], ["W", 0.3095, 0.5289, 0.0515], ["S", 0.9772, 0.1967, 0.9939], ["S", 0.9769, 0.1962, 0.1094], ["W", 0.4772, 0.8639, 0.0512], ["S", 0.1437, 0.5297, 0.9933], ["S", 0.1434, 0.5305, 0.1093], ["W", 0.4773, 0.3633, 0.0515], ["S", 0.1437, 0.0299, 0.9937], ["S", 0.1438, 0.0292, 0.109], ["W", 0.6439, 0.6964, 0.052], ["S", 0.3107, 0.363, 0.9935], ["S", 0.311, 0.3636, 0.1093], ["W", 0.8097, 0.0295, 0.0514], ["S", 0.4766, 0.696, 0.9943], ["S", 0.4758, 0.6962, 0.1091], ["W", 0.6433, 0.1963, 0.0508], ["S", 0.3102, 0.8632, 0.9933], ["S", 0.3107, 0.8634, 0.1091], ["W", 0.8118, 0.5317, 0.0516], ["S", 0.4768, 0.1968, 0.9932], ["S", 0.4771, 0.1962, 0.1091], ["W", 0.9772, 0.863, 0.0511], ["S", 0.6447, 0.53, 0.9942], ["S", 0.6442, 0.5298, 0.1096], ["W", 0.9779, 0.3636, 0.0512], ["S", 0.6439, 0.03, 0.9929], ["S", 0.6427, 0.0308, 0.1082], ["Si", 0.4126, 0.5988, 0.6654], ["O", 0.5088, 0.637, 0.4253], ["O", 0.887, 0.03, 0.2468], ["O", 0.2182, 0.921, 0.4514], ["O", 0.7824, 0.9927, 0.7425], ["O", 0.2588, 0.0053, 0.3604], ["O", 0.6881, 0.3747, 0.6865], ["Si", 0.5012, 0.363, 0.3142], ["Si", 0.6247, 0.21, 0.7024], ["O", 0.4999, 0.8087, 0.8666], ["Si", 0.1629, 0.872, 0.3959], ["Si", 0.5953, 0.2049, 0.821], ["Si", 0.2329, 0.1863, 0.2642], ["O", 0.6087, 0.3139, 0.5231], ["O", 0.2609, 0.5753, 0.4008], ["O", 0.8564, 0.2301, 0.7872], ["O", 0.1519, 0.8761, 0.7062], ["O", 0.3681, 0.3359, 0.28], ["O", 0.4913, 0.2117, 0.3228], ["Si", 0.9123, 0.4999, 0.477], ["Si", 0.8784, 0.3083, 0.3424], ["O", 0.9996, 0.4317, 0.6105], ["O", 0.9167, 0.1935, 0.3214], ["O", 0.7588, 0.2161, 0.5714], ["Si", 0.4728, 0.6537, 0.8525], ["O", 0.8338, 0.632, 0.8768], ["O", 0.4466, 0.1931, 0.8376], ["O", 0.7425, 0.3409, 0.8407], ["Si", 0.6406, 0.1814, 0.5283], ["Y", 0.3996, 0.8112, 0.5267], ["O", 0.7613, 0.1622, 0.2144], ["O", 0.5355, 0.6456, 0.7997], ["Si", 0.6617, 0.4787, 0.5066], ["O", 0.5538, 0.6048, 0.8906], ["O", 0.596, 0.2085, 0.7616], ["O", 0.5955, 0.0666, 0.8411], ["O", 0.6479, 0.4678, 0.2877], ["O", 0.6445, 0.9565, 0.2848], ["O", 0.6509, 0.8847, 0.1936], ["Si", 0.1202, 0.5846, 0.3967], ["Si", 0.0405, 0.7407, 0.6711], ["O", 0.0349, 0.4518, 0.8334], ["O", 0.7606, 0.1877, 0.6946], ["O", 0.8939, 0.6753, 0.3123], ["Si", 0.6844, 0.2354, 0.4276], ["O", 0.5976, 0.4734, 0.4531], ["O", 0.8903, 0.9358, 0.6631], ["Si", 0.5844, 0.5548, 0.4054], ["Si", 0.4198, 0.7101, 0.4081], ["O", 0.1929, 0.1399, 0.7289], ["Si", 0.0739, 0.1263, 0.8634], ["O", 0.2142, 0.1841, 0.5163], ["O", 0.4382, 0.5247, 0.7139], ["Y", 0.362, 0.119, 0.4787], ["O", 0.0007, 0.8351, 0.3925], ["Si", 0.296, 0.0465, 0.8454], ["O", 0.0165, 0.8076, 0.6218], ["O", 0.0576, 0.6009, 0.4497], ["O", 0.0023, 0.003, 0.5749], ["Y", 0.3712, 0.8771, 0.7083], ["O", 0.843, 0.393, 0.2995], ["O", 0.5141, 0.5925, 0.6239], ["O", 0.0479, 0.1153, 0.8039], ["O", 0.8341, 0.57, 0.5075], ["O", 0.1939, 0.0852, 0.8762], ["O", 0.7329, 0.6703, 0.3828], ["O", 0.7441, 0.2094, 0.3769], ["O", 0.6622, 0.5191, 0.7574], ["O", 0.2803, 0.0676, 0.2645], ["O", 0.1367, 0.669, 0.6624], ["O", 0.4818, 0.0483, 0.5337], ["Si", 0.6033, 0.6683, 0.5751], ["O", 0.87, 0.9132, 0.3325], ["O", 0.405, 0.9389, 0.3013], ["O", 0.8887, 0.6408, 0.6949], ["O", 0.7703, 0.7617, 0.5884], ["O", 0.2148, 0.9769, 0.7935], ["O", 0.4193, 0.7254, 0.2605], ["O", 0.8806, 0.4745, 0.7614], ["O", 0.5919, 0.5378, 0.5437], ["O", 0.0125, 0.2221, 0.7175], ["Si", 0.7318, 0.0123, 0.233], ["O", 0.3333, 0.9313, 0.8674], ["O", 0.7951, 0.403, 0.437], ["Si", 0.9135, 0.8722, 0.6126], ["Si", 0.1226, 0.2223, 0.7572], ["Si", 0.874, 0.7748, 0.353], ["O", 0.9341, 0.0166, 0.8925], ["Si", 0.9273, 0.326, 0.5649], ["Si", 0.0833, 0.1475, 0.5476], ["Si", 0.1257, 0.9754, 0.7468], ["O", 0.5225, 0.1898, 0.4268], ["O", 0.9555, 0.8893, 0.7501], ["Si", 0.7774, 0.501, 0.7255], ["O", 0.4884, 0.085, 0.678], ["Si", 0.8149, 0.5272, 0.2812], ["O", 0.0151, 0.2414, 0.5563], ["Si", 0.1647, 0.4186, 0.8369], ["O", 0.5527, 0.7633, 0.5482], ["O", 0.2291, 0.6612, 0.5731], ["O", 0.4178, 0.8085, 0.4505], ["O", 0.4439, 0.7552, 0.6754], ["O", 0.9502, 0.4108, 0.5149], ["Si", 0.8502, 0.1597, 0.7344], ["Si", 0.4551, 0.9104, 0.8384], ["O", 0.4087, 0.8627, 0.7828], ["Si", 0.941, 0.0643, 0.3036], ["Si", 0.1577, 0.5677, 0.6203], ["Si", 0.4846, 0.8496, 0.3018], ["Si", 0.8284, 0.8877, 0.7187], ["O", 0.6895, 0.7384, 0.7174], ["Si", 0.882, 0.3805, 0.8071], ["O", 0.1253, 0.4549, 0.233], ["O", 0.8651, 0.5405, 0.2259], ["Si", 0.3609, 0.0534, 0.3128], ["O", 0.2474, 0.5057, 0.6477], ["O", 0.7085, 0.1624, 0.4773], ["O", 0.3032, 0.556, 0.8551], ["O", 0.1096, 0.1349, 0.305], ["O", 0.1647, 0.7354, 0.3716], ["Si", 0.5767, 0.603, 0.7485], ["Y", 0.9171, 0.38, 0.2127], ["O", 0.4929, 0.4343, 0.3654], ["O", 0.1791, 0.2076, 0.211], ["O", 0.4822, 0.7902, 0.3562], ["O", 0.0073, 0.4378, 0.3713], ["O", 0.2036, 0.3755, 0.7833], ["O", 0.1248, 0.2903, 0.8755], ["H", 0.0802, 0.1434, 0.205], ["H", 0.3217, 0.651, 0.259], ["H", 0.5679, 0.8035, 0.2068], ["H", 0.1824, 0.4116, 0.2291], ["H", 0.8508, 0.0243, 0.8896], ["H", 0.7552, 0.648, 0.8804], ["H", 0.5367, 0.6101, 0.9251], ["H", 0.7882, 0.5308, 0.8756]]}, "definitions": "The barrier for holes is the channel's valence edge less the insulator's, and that for electrons is the insulator's conduction edge less the channel's. By our own rule, the glass's valence edge passes over one filled level for every 20 anions, which in oxides usually puts it 0.2 to 0.7 eV under the highest, and with nitrogen can put it further. Its conduction edge passes over up to as many empty levels that are spread over fewer than ten atoms.", "run_times": ["r²SCAN and HSE06 on the channel in our DFT code, 2 runs (3 to 12 atoms): 22 to 28 s each on 16 vCPUs (AMD EPYC, Intel Xeon).", "melt, quench and vibrations of the glass with PET-MAD, 6 runs (115 atoms): 2,351 to 2,452 s each on 4 vCPUs (AMD EPYC).", "r²SCAN relaxation of the glass in our DFT code, 6 runs (115 atoms): 103 to 440 s each on 16 vCPUs (AMD EPYC).", "levels of the glass in our DFT code, once with HSE06 and twice with dielectric-dependent PBE0, 6 runs (115 atoms): 226 to 365 s each on 16 vCPUs (AMD EPYC).", "melt and quench of the film with PET-MAD, 16 runs (136 atoms): 874 to 1,687 s each on 4 vCPUs (AMD EPYC, Intel Xeon).", "relaxation of the sheet on the film with PET-MAD and D3, 16 runs (172 atoms): 528 to 1,140 s each on 4 vCPUs (AMD EPYC).", "r²SCAN+rVV10 relaxation of the stack in our DFT code, 16 runs (172 atoms): 67 to 149 s each on 16 vCPUs (AMD EPYC, Intel Xeon)."]}